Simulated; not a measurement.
{"material": "amorphous SiO₂/largely crystalline HfO₂ with an oxide layer of 50% Be and 50% Mg, at 10.9×10¹⁴ cations/cm²", "family": "thinner and thicker dipole layers between amorphous silica and largely crystalline hafnia", "design": {"dopant": "Be", "codopant": "Mg", "share": 50, "cations": 12}, "added_cations_1e14_per_cm2": {"Be": 5.44, "Mg": 5.44}, "method": "Learned potentials made this structure. NEP89 quenched the two films, and PET-MAD relaxed them, and then, with every mass set to 25 u, melted the middle of the stack at 5000 K, held it at 3200 K for 4.5 ps, cooled it to 1400 K in 9 ps and then to 100 K, and relaxed it. r²SCAN at 500 eV (PAW, Γ point, dipole correction) then relaxed it for up to 12 steps, towards 0.12 eV/Å. Atoms tagged 0 stayed where the potentials put them, and those tagged 2 moved as one body. The undoped stacks' and crystalline oxides' values were calculated beforehand in the DFT code, with the same PAW files. A threshold shift is the vacuum step of a blank, which is the same stack with a layer of HfO₂, less this stack's. The blank's layer has as many cations as this one. What HSE06 adds to the blank is taken from a blank with eight. No cell was tested for whether bonds still join the silica to the hafnia.", "check_against_measurements": "At this dose the method failed its check. With La, Al and Y, mean shifts from the blank were 0.37 V off, where predicting no shift gives 0.29, though the three came out in the measured order. From the stack with no layer, which wasn't the check's zero, they were 0.20 V off. The measured values were interpolated or scaled from other doses, and the other elements and quantities are unchecked at this one. No measured shift was compared for Be. Measured with Mg alone, in other stacks: −0.2 V (Ritzenthaler et al., ICICDT 2015) and −0.5 V (Sato et al., VLSI Symposium 2008), both at unknown doses.", "limits": "There is no silicon channel, gate metal or fixed charge, and the layer was put at the interface by hand. The potentials have no explicit long-range electrostatics. PET-MAD's energies favour large dipoles more than r²SCAN's do, so it probably exaggerates differences between layers. The slab's free faces can set its gap. The melt's height is fixed by an assumed volume for each oxide, which the added thickness mostly repeats.", "note": "This is one small glass. Its step scatters from glass to glass by 0.6 to 1.2 V, depending on the layer, so only the mean of many is a prediction. A state's shares are as the DFT code divides it among the atoms, and another division would give other shares.", "zero_of_the_shifts": "The blank only adds HfO₂ to HfO₂, which should shift nothing, yet its vacuum step lies 0.41 ± 0.05 V from that of the stack with no layer, for an unknown cause. So the zero of these shifts is unsure by about that much, and those from the blank were mostly more negative than the measured ones. This layer's mean shift is negative from the blank and positive from the stack with no layer, so the calculation doesn't show which way it moves a threshold.", "threshold_shift_of_all_cells_V": {"mean": -0.399, "standard_error": 0.084, "cells": 128, "mean_from_the_stack_with_no_layer": 0.011}, "r2SCAN": {"vacuum_step_hafnia_less_silica_eV": -1.552, "slab_gap_eV": 4.084, "highest_filled_state_shares": {"Si": 0.01, "O": 0.93, "Hf": 0.01, "Mg": 0.02, "Be": 0.04}, "lowest_empty_state_shares": {"Si": 0.0, "O": 0.4, "Hf": 0.59, "Mg": 0.0, "Be": 0.0}, "threshold_shift_V": 0.123, "largest_force_left_eV_per_angstrom": 0.046, "dopants": {"Be": {"effective_coordination_number": 3.38, "oxygen_bond_angstrom": 1.609, "share_of_its_oxygens_on_Si": 0.5, "share_of_its_oxygens_on_Hf": 0.5}, "Mg": {"effective_coordination_number": 4.28, "oxygen_bond_angstrom": 2.057, "share_of_its_oxygens_on_Si": 0.57, "share_of_its_oxygens_on_Hf": 0.48}}, "Si_O_Si_bridges": 39, "oxygens_on_one_Si": 18, "O_O_bonds": 0}, "structure_from_the_learned_potentials": {"cell_angstrom": [10.5, 10.5, 29.0], "elements": "Si Si O O O Si O Si Si O O Si O O Si O O O O O O Si O O Si Si Si Si O O O Si O O O O Si O Si O O O O O Si O O O Si O O Si O Si O O Si O O O Si O Si O O O O O Si O Si O O O O Hf O Hf O Hf O O Hf O Hf Hf O O Hf O O O Hf O Hf O Hf O O O Hf O Hf O Hf Hf O Hf O O O O O O O O O O O O Hf O O O O Hf Hf O O Hf O O O Hf Hf Hf O Hf O O Hf O O O Mg Be O O O O O O O Mg Mg Be Mg O Be Mg O Mg Be O Be O Be O", "tags": "011011000100011110110110101111011001110111111100100100111010000011000100212111112222122221121212211111221112212111212121221212121222212221112211111111111111111111111111", "positions_angstrom": [[5.265, 9.789, 6.533], [7.634, 5.725, 9.648], [1.007, 4.58, 14.037], [4.364, 3.748, 6.938], [8.739, 5.15, 10.706], [10.49, 5.834, 13.696], [2.082, 4.79, 7.588], [4.171, 7.804, 8.546], [0.012, 1.104, 7.26], [1.471, 8.97, 11.41], [4.382, 6.175, 8.265], [0.307, 8.926, 6.268], [2.952, 1.602, 7.743], [4.298, 2.731, 13.408], [0.703, 7.599, 11.032], [7.04, 2.975, 13.795], [3.217, 5.355, 12.445], [5.263, 8.869, 7.91], [9.57, 2.67, 11.075], [7.72, 9.095, 14.003], [6.665, 4.502, 9.058], [1.903, 0.016, 11.793], [1.807, 2.928, 9.433], [0.81, 10.486, 6.371], [7.058, 10.108, 12.823], [8.231, 9.89, 6.505], [7.292, 8.17, 15.319], [5.684, 7.879, 11.152], [1.056, 4.421, 11.32], [0.449, 0.675, 12.273], [0.596, 0.721, 8.758], [4.513, 6.012, 13.237], [1.864, 0.251, 16.717], [3.448, 6.298, 5.897], [4.139, 8.991, 5.607], [5.004, 7.373, 12.554], [2.933, 1.385, 16.261], [5.939, 3.138, 11.292], [2.056, 1.378, 9.076], [1.9, 6.582, 10.394], [9.857, 7.907, 10.067], [10.441, 6.509, 15.24], [6.694, 6.789, 10.488], [3.706, 2.036, 17.603], [10.038, 4.12, 10.628], [4.082, 0.931, 15.267], [1.498, 8.148, 5.477], [10.365, 4.466, 9.064], [5.73, 3.291, 12.891], [6.758, 9.815, 5.846], [2.825, 8.132, 7.688], [5.406, 3.694, 9.865], [8.307, 6.558, 8.357], [2.994, 7.885, 6.08], [4.421, 8.058, 10.127], [2.563, 0.613, 10.381], [2.51, 5.145, 10.968], [8.932, 0.849, 6.896], [0.318, 6.907, 12.502], [9.318, 9.075, 5.579], [3.603, 5.219, 7.158], [0.397, 2.699, 7.149], [4.455, 2.186, 7.544], [5.073, 0.924, 6.707], [3.887, 4.452, 10.186], [5.867, 0.406, 13.575], [5.297, 2.321, 8.943], [10.45, 8.149, 7.686], [1.056, 3.74, 8.258], [3.022, 0.251, 12.894], [9.045, 8.014, 8.516], [8.076, 9.159, 7.938], [2.052, 5.758, 23.463], [0.216, 9.336, 15.188], [9.048, 5.757, 23.46], [9.144, 8.827, 18.159], [9.172, 9.922, 19.917], [3.854, 5.998, 19.373], [0.651, 5.175, 17.564], [7.15, 0.736, 19.387], [9.041, 2.948, 23.519], [2.046, 0.507, 23.469], [0.299, 1.799, 23.097], [0.303, 0.545, 21.514], [7.553, 4.689, 14.708], [9.054, 9.636, 22.0], [9.052, 0.508, 23.471], [0.298, 3.272, 21.711], [3.8, 7.047, 23.096], [7.605, 3.978, 18.343], [5.471, 7.191, 19.813], [5.549, 8.197, 23.523], [7.288, 5.793, 19.342], [5.545, 0.507, 23.456], [2.297, 8.701, 18.052], [7.307, 0.54, 21.513], [2.05, 4.385, 21.992], [6.039, 4.279, 16.15], [1.984, 4.666, 19.803], [2.006, 1.962, 19.459], [5.695, 3.344, 17.89], [5.505, 9.912, 19.912], [9.045, 4.382, 21.994], [7.286, 5.794, 21.513], [0.344, 6.108, 19.357], [3.774, 0.774, 19.392], [8.646, 8.17, 16.254], [5.543, 4.387, 21.996], [2.052, 2.949, 23.52], [6.606, 6.708, 17.691], [2.05, 8.199, 23.521], [9.231, 4.096, 15.876], [2.002, 9.908, 19.673], [5.496, 1.92, 19.481], [7.304, 8.518, 21.711], [8.76, 1.958, 19.658], [5.545, 5.755, 23.474], [10.418, 2.765, 18.152], [3.788, 0.538, 21.508], [9.965, 1.311, 15.314], [5.55, 9.629, 21.992], [5.542, 2.947, 23.52], [2.088, 7.209, 19.48], [3.801, 8.514, 21.703], [7.296, 9.608, 18.185], [3.795, 1.798, 23.089], [1.953, 3.51, 18.105], [3.797, 3.262, 21.695], [5.536, 4.624, 19.739], [7.299, 7.047, 23.097], [0.303, 8.518, 21.701], [0.304, 5.795, 21.508], [7.292, 3.267, 21.701], [0.102, 1.031, 19.397], [0.302, 7.051, 23.091], [2.051, 9.635, 21.994], [3.804, 5.791, 21.512], [5.585, 8.496, 18.251], [10.035, 0.116, 17.652], [9.032, 7.102, 19.252], [7.295, 1.801, 23.092], [9.055, 8.197, 23.523], [3.956, 5.882, 14.737], [0.463, 7.997, 17.504], [9.829, 10.386, 13.841], [9.587, 1.315, 11.729], [6.858, 6.649, 14.966], [6.042, 8.924, 16.055], [6.889, 1.618, 17.223], [8.413, 0.444, 12.434], [9.274, 4.688, 19.902], [9.013, 5.239, 13.458], [2.105, 2.791, 15.833], [2.927, 4.105, 14.262], [5.167, 6.102, 16.276], [10.302, 8.013, 15.798], [0.25, 3.001, 14.874], [3.872, 7.336, 17.653], [4.192, 0.988, 13.609], [8.872, 2.167, 16.766], [3.796, 4.594, 17.856], [5.926, 0.41, 15.657], [8.998, 3.414, 19.03], [6.498, 9.225, 11.557], [0.306, 0.117, 16.131], [4.025, 9.872, 17.929], [10.249, 5.279, 16.278], [5.774, 4.955, 13.129]]}, "structure_after_r2SCAN": {"cell_angstrom": [10.5, 10.5, 29.0], "elements": "Si Si O O O Si O Si Si O O Si O O Si O O O O O O Si O O Si Si Si Si O O O Si O O O O Si O Si O O O O O Si O O O Si O O Si O Si O O Si O O O Si O Si O O O O O Si O Si O O O O Hf O Hf O Hf O O Hf O Hf Hf O O Hf O O O Hf O Hf O Hf O O O Hf O Hf O Hf Hf O Hf O O O O O O O O O O O O Hf O O O O Hf Hf O O Hf O O O Hf Hf Hf O Hf O O Hf O O O Mg Be O O O O O O O Mg Mg Be Mg O Be Mg O Mg Be O Be O Be O", "tags": "011011000100011110110110101111011001110111111100100100111010000011000100212111112222122221121212211111221112212111212121221212121222212221112211111111111111111111111111", "positions_angstrom": [[5.265, 9.789, 6.533], [7.615, 5.742, 9.63], [0.956, 4.73, 13.95], [4.364, 3.748, 6.938], [8.73, 5.198, 10.678], [10.43, 5.952, 13.566], [2.082, 4.79, 7.588], [4.171, 7.804, 8.546], [0.012, 1.104, 7.26], [1.525, 8.983, 11.304], [4.382, 6.175, 8.265], [0.307, 8.926, 6.268], [2.952, 1.602, 7.743], [4.23, 2.824, 13.304], [0.715, 7.644, 10.927], [6.987, 3.055, 13.745], [3.202, 5.468, 12.331], [5.263, 8.869, 7.91], [9.568, 2.739, 11.082], [7.684, 9.233, 13.833], [6.665, 4.502, 9.058], [1.895, 0.025, 11.722], [1.797, 2.925, 9.438], [0.81, 10.486, 6.371], [7.008, 10.227, 12.645], [8.231, 9.89, 6.505], [7.223, 8.307, 15.135], [5.678, 7.931, 11.094], [1.054, 4.474, 11.291], [0.414, 0.659, 12.118], [0.596, 0.721, 8.758], [4.49, 6.102, 13.135], [1.794, 0.396, 16.508], [3.448, 6.298, 5.897], [4.139, 8.991, 5.607], [5.027, 7.472, 12.517], [2.871, 1.528, 16.063], [5.932, 3.141, 11.248], [2.056, 1.378, 9.076], [1.873, 6.602, 10.268], [9.83, 7.963, 10.044], [10.325, 6.643, 15.088], [6.671, 6.818, 10.45], [3.61, 2.222, 17.396], [10.029, 4.176, 10.62], [4.06, 1.044, 15.134], [1.498, 8.148, 5.477], [10.365, 4.466, 9.064], [5.683, 3.348, 12.825], [6.758, 9.815, 5.846], [2.825, 8.132, 7.688], [5.396, 3.706, 9.834], [8.307, 6.558, 8.357], [2.994, 7.885, 6.08], [4.379, 8.069, 10.119], [2.615, 0.616, 10.349], [2.497, 5.189, 10.878], [8.932, 0.849, 6.896], [0.309, 7.0, 12.392], [9.318, 9.075, 5.579], [3.603, 5.219, 7.158], [0.397, 2.699, 7.149], [4.455, 2.186, 7.544], [5.073, 0.924, 6.707], [3.872, 4.457, 10.13], [5.821, 0.538, 13.388], [5.297, 2.321, 8.943], [10.45, 8.149, 7.686], [1.056, 3.74, 8.258], [2.962, 0.298, 12.862], [9.045, 8.014, 8.516], [8.076, 9.159, 7.938], [1.967, 6.009, 23.223], [0.158, 9.439, 15.033], [8.962, 6.008, 23.22], [9.053, 9.029, 17.962], [9.088, 10.156, 19.685], [3.769, 6.215, 19.139], [0.597, 5.348, 17.348], [7.074, 0.954, 19.141], [8.955, 3.199, 23.279], [1.961, 0.758, 23.229], [0.213, 2.05, 22.857], [0.217, 0.796, 21.274], [7.502, 4.82, 14.554], [8.969, 9.888, 21.76], [8.967, 0.76, 23.231], [0.212, 3.523, 21.471], [3.714, 7.298, 22.856], [7.507, 4.196, 18.148], [5.384, 7.416, 19.59], [5.464, 8.448, 23.283], [7.215, 6.012, 19.12], [5.46, 0.758, 23.216], [2.21, 8.907, 17.822], [7.222, 0.791, 21.273], [1.965, 4.636, 21.752], [5.971, 4.452, 15.961], [1.91, 4.894, 19.569], [1.93, 2.179, 19.258], [5.608, 3.556, 17.698], [5.428, 10.137, 19.676], [8.96, 4.634, 21.754], [7.2, 6.045, 21.274], [0.269, 6.348, 19.103], [3.697, 0.983, 19.167], [8.564, 8.322, 16.08], [5.457, 4.638, 21.756], [1.967, 3.2, 23.28], [6.516, 6.895, 17.475], [1.964, 8.45, 23.282], [9.175, 4.202, 15.697], [1.901, 10.13, 19.433], [5.416, 2.132, 19.259], [7.219, 8.769, 21.471], [8.683, 2.179, 19.412], [5.46, 6.006, 23.234], [10.362, 2.947, 17.916], [3.702, 0.789, 21.268], [9.912, 1.412, 15.076], [5.465, 9.88, 21.752], [5.457, 3.198, 23.28], [2.021, 7.436, 19.265], [3.715, 8.765, 21.463], [7.213, 9.8, 17.963], [3.709, 2.049, 22.85], [1.88, 3.705, 17.896], [3.711, 3.513, 21.455], [5.445, 4.85, 19.518], [7.214, 7.298, 22.858], [0.217, 8.769, 21.461], [0.219, 6.046, 21.269], [7.207, 3.518, 21.461], [0.032, 1.246, 19.165], [0.217, 7.302, 22.852], [1.966, 9.886, 21.754], [3.718, 6.042, 21.272], [5.495, 8.702, 18.03], [9.955, 0.305, 17.42], [8.93, 7.324, 19.065], [7.21, 2.052, 22.852], [8.969, 8.448, 23.283], [3.899, 5.979, 14.615], [0.361, 8.13, 17.356], [9.749, 10.428, 13.664], [9.578, 1.342, 11.597], [6.807, 6.788, 14.773], [5.975, 9.082, 15.845], [6.837, 1.791, 17.03], [8.365, 0.529, 12.244], [9.217, 4.902, 19.655], [8.97, 5.335, 13.292], [2.038, 2.907, 15.596], [2.865, 4.227, 14.139], [5.1, 6.266, 16.109], [10.204, 8.134, 15.648], [0.176, 3.1, 14.63], [3.789, 7.537, 17.426], [4.147, 1.075, 13.493], [8.844, 2.263, 16.552], [3.728, 4.787, 17.63], [5.916, 0.588, 15.487], [8.906, 3.632, 18.792], [6.467, 9.309, 11.405], [0.243, 0.251, 15.917], [3.937, 10.067, 17.723], [10.199, 5.382, 16.076], [5.731, 5.023, 13.008]]}, "run_times": ["melt and quench of 2 cells with the learned potential PET-MAD, 64 runs (168 atoms): 2,767 to 6,503 s each on 4 vCPUs (AMD EPYC, Intel Xeon).", "r²SCAN relaxation, 128 runs (168 atoms): 121 to 727 s each on 16 vCPUs (AMD EPYC, Intel Xeon).", "HSE06 single point, 4 runs (168 atoms): 395 to 955 s each on 16 vCPUs (AMD EPYC, Intel Xeon)."]}